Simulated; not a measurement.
{"formula": "C16H12Ag2N8", "space_group": "P-1", "property": "Seebeck coefficient against doping and temperature", "of": {"carriers": "holes"}, "method": {"name": "Boltzmann equation at a constant relaxation time, on HSE06's bands with spin–orbit coupling, as our own script fitted them to its levels and r²SCAN's", "program": "The DFT code and BoltzTraP2 26.3.1", "known_error": "In our only tests with gaps over 1 eV in r²SCAN, on three oxides and TiCoSb, whose gaps reach 2.2 eV, it fell short of all 14 measured coefficients, typically by a third."}, "notes": ["BoltzTraP2 interpolated the bands from 106 k-points that symmetry leaves distinct, and misses further points near the edges by about 1 meV.", "Each mass is that of one parabolic band with as many holes and the same conductivity or Seebeck coefficient.", "The values without an axis are for grains of all orientations side by side. In so low a symmetry the axes are the conductivity's principal ones, which are found anew at each doping and temperature.", "While one sign of carrier conducts, the coefficient depends on how the relaxation time changes with energy, and not on its length. The second set of values has scattering in proportion to the density of states, which in doped crystals missed measurements by more, nearly always falling short, and sometimes had the wrong sign.", "The highest power factor is sought among the dopings of 10¹⁷ to 10²¹ per cm³ that give the coefficient the carriers' own sign, and leave the Fermi level within 0.5 eV of the gap.", "Doping only moves the Fermi level in the static crystal's bands, which is crude at 10²¹ per cm³. Phonon drag and polarons are left out, and whether the crystal can be so doped or so heated isn't calculated.", "The remaining notes are on the crystal's structure and ground state.", "The gap in r²SCAN+rVV10 is typically 20 to 30% too narrow, by our tests."], "values": {"net_doping_per_cm3": [1e+18, 1e+19, 1e+20, 1e+21], "seebeck_coefficient_microvolt_per_K": {"300 K": [590, 393, 206, 64], "600 K": [679, 481, 285, 101], "900 K": [714, 516, 318, 120]}, "seebeck_coefficient_with_scattering_by_density_of_states_microvolt_per_K": {"300 K": [518, 321, 136, 33], "600 K": [622, 424, 231, 78], "900 K": [676, 478, 282, 102]}, "seebeck_coefficient_by_axis_microvolt_per_K": {"best conducting": {"300 K": [606, 409, 225, 88], "600 K": [704, 506, 310, 120], "900 K": [732, 534, 336, 133]}, "second": {"300 K": [578, 380, 188, 10], "600 K": [641, 443, 244, 41], "900 K": [674, 476, 277, 76]}, "third": {"300 K": [558, 361, 167, -17], "600 K": [622, 424, 225, 22], "900 K": [659, 461, 262, 63]}}, "conductivity_over_relaxation_time_1e18_per_ohm_m_s": {"300 K": [0.012, 0.12, 1.1, 7.0], "600 K": [0.0081, 0.08, 0.77, 5.8], "900 K": [0.0061, 0.061, 0.59, 4.7]}, "conductivity_over_relaxation_time_by_axis_1e18_per_ohm_m_s": {"best conducting": {"300 K": [0.019, 0.19, 1.8, 15], "600 K": [0.016, 0.16, 1.5, 13], "900 K": [0.013, 0.13, 1.3, 11]}, "second": {"300 K": [0.011, 0.11, 0.99, 4.4], "600 K": [0.006, 0.06, 0.56, 3.0], "900 K": [0.0037, 0.037, 0.36, 2.2]}, "third": {"300 K": [0.0056, 0.055, 0.48, 1.4], "600 K": [0.0026, 0.026, 0.24, 1.0], "900 K": [0.0015, 0.015, 0.14, 0.78]}}, "fermi_level_below_the_valence_band_top_eV": {"300 K": [-0.11, -0.05, 0.01, 0.12], "600 K": [-0.3, -0.18, -0.05, 0.1], "900 K": [-0.5, -0.32, -0.14, 0.07]}, "conductivity_mass_in_electron_masses": {"300 K": [2.4, 2.4, 2.6, 4.0], "600 K": [3.5, 3.5, 3.6, 4.9], "900 K": [4.6, 4.6, 4.8, 6.0]}, "seebeck_mass_in_electron_masses": {"300 K": [2.1, 2.1, 2.2, 2.2], "600 K": [2.1, 2.1, 2.1, 1.8], "900 K": [1.8, 1.8, 1.8, 1.5]}, "highest_power_factor_over_relaxation_time_1e10_W_per_m_K2_s": {"300 K": 5.0, "600 K": 8.3, "900 K": 8.7}, "doping_at_that_power_factor_per_cm3": {"300 K": 2e+20, "600 K": 4e+20, "900 K": 4e+20}, "seebeck_coefficient_at_that_power_factor_microvolt_per_K": {"300 K": 149, "600 K": 182, "900 K": 193}, "gap_of_these_bands_eV": 3.57}, "structure": {"cell": {"a": 7.077, "b": 8.074, "c": 8.192, "alpha": 88.59, "beta": 71.57, "gamma": 72.58}, "sites": [["Ag", "2i", 0.0347, 0.3822, 0.2099], ["C", "2i", 0.1969, 0.8168, 0.4811], ["C", "2i", 0.2298, 0.9724, 0.0146], ["C", "2i", 0.2762, 0.6655, 0.0066], ["C", "2i", 0.3437, 0.805, 0.9361], ["C", "2i", 0.3556, 0.6498, 0.4893], ["C", "2i", 0.3613, 0.2597, 0.7294], ["C", "2i", 0.434, 0.3876, 0.6122], ["C", "2i", 0.4814, 0.2183, 0.2117], ["N", "2i", 0.1338, 0.1115, 0.0794], ["N", "2i", 0.2147, 0.5534, 0.0705], ["N", "2i", 0.2934, 0.5376, 0.6007], ["N", "2i", 0.335, 0.2348, 0.3336], ["H", "2i", 0.0402, 0.803, 0.5249], ["H", "2i", 0.1986, 0.92, 0.5646], ["H", "2i", 0.1909, 0.2992, 0.7783], ["H", "2i", 0.2287, 0.8607, 0.351], ["H", "2i", 0.4183, 0.2487, 0.8399], ["H", "2i", 0.4193, 0.1307, 0.661]], "relaxed_in": "r²SCAN+rVV10", "starting_structure": "a measured one from the Crystallography Open Database"}, "ground_state": {"method": "r²SCAN+rVV10", "program": "dft", "energy_above_hull_meV_per_atom": 315, "magnetic_order": "none"}, "notes_on_the_results": {"notes": ["The bands are r²SCAN's, corrected by a fit to HSE06's own levels at 49 k-points. Near the edges the fit misses a point that is left out of it by about 7 meV, on average.", "The bands have a gap of 3.57 eV, against a gap of 2.72 eV in r²SCAN with spin–orbit coupling.", "Within 0.3 eV of their top, the valence bands have maxima at the zone-boundary point k = (0.5, 0.5, 0) (one valley). Here k is in the reciprocal axes of the conventional cell. Valleys with a barrier of under 15 meV between them count as one.", "The remaining notes are on the crystal's structure and ground state.", "Its volume ends 8% smaller and its cell's c ends 6% shorter than in the measured structure from which it began. The calculation leaves out thermal and zero-point expansion."]}, "run_times": {"this_property": ["r²SCAN single point, 2 runs (38 atoms): 8 s (24 k-points) and 16 s (96 k-points) on 16 vCPUs (AMD EPYC).", "r²SCAN single point with band energies, 3 runs (38 atoms, 24 k-points): from 9 s (bands at 24 k-points) to 15 s (bands at 104 k-points) on 16 vCPUs (AMD EPYC), summing to 37 s.", "r²SCAN+SOC single point with band energies, 4 runs (38 atoms, 24 k-points): from 28 s (bands at 52 k-points) to 79 s (bands at 71 k-points) on 16 vCPUs, summing to 3.0 min.", "Gaussian-process model of a hybrid's correction to the bands, 4 runs: 1 to 2 s each on 4 vCPUs (AMD EPYC), summing to 7 s.", "HSE06+SOC single point with band energies, 4 runs (38 atoms, 12 k-points, light settings): from 49 s (bands at 9 k-points) to 2.8 min (bands at 12 k-points) on 32 vCPUs, summing to 6.9 min.", "BoltzTraP2, band interpolation and Boltzmann transport (38 atoms, 7 bands, 106 irreducible k-points): 4 s on 4 vCPUs (AMD EPYC).", "BoltzTraP2, band interpolation and search for valleys (38 atoms, 7 bands, 106 irreducible k-points): 2 s on 4 vCPUs (AMD EPYC).", "Together these used 4.8 vCPU-hours."]}}